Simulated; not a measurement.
{"formula": "Bi3O4Cl", "space_group": "C2/c", "property": "refractive index and optical absorption", "method": {"name": "r²SCAN by independent particles, moved to HSE06's gap, without excitons, local fields, phonons or spin–orbit coupling", "program": "dft", "known_error": "In our tests on 54 crystals with direct gaps over 1.2 eV, it missed the refractive index measured below the gap by 3% on average, while Abbe numbers were about a quarter too high, and absorption near the edge was often only half the measured."}, "notes": ["If p, d or f levels of Bi form a band edge, spin–orbit coupling mixes them, which can shrink the spread between polarisations.", "The onsets share the error of HSE06's gap. In our tests on 56 compounds of Tl, Pb or Bi, HSE06 without spin–orbit coupling missed the measured gap by 0.5 eV on average, and was usually too wide.", "Coordinates of k are in the reciprocal axes of the conventional cell.", "The remaining notes are on the crystal's structure and ground state.", "With spin–orbit coupling a gap in r²SCAN is usually too narrow, so it needn't be nearer the real one than the gap without."], "caution": "Some of these results are doubtful; see the notes after them.", "values": {"refractive_index_at_long_wavelengths": 2.21, "electronic_permittivity": 4.89, "refractive_index_at_589_nm": 2.3, "refractive_index_at_589_nm_by_polarisation": {"nearly perpendicular to the bc plane": 2.28, "along b": 2.29, "at 4° from c": 2.31}, "birefringence_at_long_wavelengths": 0.03, "birefringence_at_589_nm": 0.03, "abbe_number": 20, "onset_of_direct_absorption_at_1_per_μm_eV": 3.73, "onset_above_band_gap_eV": 0.12, "onset_of_direct_absorption_at_10_per_μm_eV": 4.5, "direct_absorption_at_589_nm_per_μm": 0, "efficiency_of_an_ideal_solar_cell_0.5_μm_thick_by_direct_absorption_percent": 0.5}, "structure": {"cell": {"a": 19.452, "b": 5.692, "c": 5.73, "beta": 105.69}, "sites": [["Bi", "4e", 0, 0.704, 0.25], ["Bi", "8f", 0.1455, 0.2051, 0.4365], ["O", "8f", 0.0648, 0.4312, 0.4829], ["O", "8f", 0.0927, 0.039, 0.1082], ["Cl", "4c", 0.25, 0.25, 0]], "relaxed_in": "r²SCAN", "starting_structure": "a measured one from the Crystallography Open Database"}, "measured": ["The measured optical gap is 2.79 eV, at an unstated temperature, on a powder, taken here to be of the form with space group C2/c (Lin et al., Journal of Physical Chemistry B, 2006).", "A measured optical gap includes the effect of vibrations, which usually narrow it, by as much as 1 eV in the widest gaps. The exciton's binding lowers it too, and only some calculations include that. It can lie above a calculated one where the gap is indirect or forbidden, or where it is read from a Tauc plot, which depends on the kind of transition that is assumed."], "ground_state": {"method": "r²SCAN", "program": "dft", "energy_above_hull_meV_per_atom": 2, "magnetic_order": "none"}, "notes_on_the_results": {"notes": ["Every transition is moved up by 0.56 eV, which makes the least direct gap 3.63 eV, as in HSE06. The band gap in HSE06 is 3.61 eV, and without phonons nothing is absorbed between the two.", "The transition across r²SCAN's least direct gap, at the zone-boundary point k = (1, 0, 0), is allowed: its Kane energy 2|p|²/m is 1.88 eV, as a mean over polarisations.", "Some polarisation reaches 1 per μm at 3.65 eV, and at 4.16 eV all of them do, a spread of 0.52 eV. The first polarisation lies nearly perpendicular to the bc plane and the last along c, 84° apart.", "Up to 11 eV, the mean ε₂, smoothed, has a peak of 8.8 at 5.9 eV.", "Spin–orbit coupling, which is left out, narrows the least direct gap by 0.27 eV, and may move the onsets by as much.", "The remaining notes are on the crystal's structure and ground state.", "Without spin–orbit coupling, a wide gap in r²SCAN of an oxide of Bi is typically within about 10% of the measured edge of absorption."]}, "run_times": {"this_property": ["HSE06 single point with band energies (16 atoms, 20 k-points, bands at 5 k-points): 16 s on 16 vCPUs (AMD EPYC).", "r²SCAN single point with independent-particle optics, 2 runs (16 atoms, 64 k-points): 17 s (1 k-point for the optics, 29 empty bands) and 8.7 min (60 empty bands) on 4 vCPUs (AMD EPYC).", "Together these used 40 vCPU-minutes."]}}